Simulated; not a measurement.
{"formula": "AlSb2Te2BrCl4", "space_group": "C2/c", "property": "Bader charges", "method": {"name": "r²SCAN+rVV10, with Bader's analysis of the density", "program": "our DFT code", "known_error": "In our tests on over 100 crystals, our DFT code's and VASP's mean charges of an element differed by 0.01 e in the median, and by about 0.3 e at most, in perchlorates, where our DFT code's match a calculation with all the electrons."}, "notes": ["A Bader charge is not an oxidation state: in a salt it's usually smaller, and in an alloy it also counts how the atoms share the space.", "Our own script averages the atoms' charges, and gives any maximum of the density on a bond between two like atoms of a non-metal or metalloid to those atoms.", "The values leave out spin–orbit coupling.", "The remaining notes are on the crystal's structure and ground state.", "With spin–orbit coupling a gap in r²SCAN+rVV10 is usually too narrow, so it needn't be nearer the real one than the gap without."], "caution": "The crystal's structure or ground state is in some doubt; see the notes after the results.", "structure": {"cell": {"a": 21.195, "b": 8.326, "c": 13.257, "beta": 98.77}, "sites": [["Al", "8f", 0.232, 0.1246, 0.1726], ["Sb", "8f", 0.0602, 0.3725, 0.1095], ["Sb", "8f", 0.0649, 0.1222, 0.6089], ["Te", "8f", 0.0714, 0.1266, 0.957], ["Te", "8f", 0.0768, 0.3764, 0.462], ["Br", "4e", 0, 0.1249, 0.25], ["Br", "4e", 0, 0.6248, 0.25], ["Cl", "8f", 0.1675, 0.3698, 0.7759], ["Cl", "8f", 0.1714, 0.1178, 0.2872], ["Cl", "8f", 0.2051, 0.3417, 0.0863], ["Cl", "8f", 0.211, 0.0861, 0.5784]], "relaxed_in": "r²SCAN+rVV10", "starting_structure": "a measured one from the Crystallography Open Database"}, "values": {"mean_charges_e": {"Al": 2.46, "Sb": 0.84, "Te": -0.16, "Br": -0.58, "Cl": -0.81}, "mean_basin_volumes_Å3": {"Al": 4.5, "Sb": 25.5, "Te": 36.1, "Br": 30.9, "Cl": 32.5}}, "ground_state": {"method": "r²SCAN+rVV10", "program": "our DFT code", "energy_above_hull_meV_per_atom": 0, "magnetic_order": "none"}, "notes_on_the_results": {"notes": ["The remaining notes are on the crystal's structure and ground state.", "The ground state's band edges weren't searched for again with spin–orbit coupling, so its gap with that may be too wide.", "At its size, the gap in r²SCAN+rVV10 is typically 20 to 40% too narrow, by our tests, and can be under half the real one."]}, "run_times": {"this_property": ["Our DFT code, r²SCAN+rVV10 single point with Bader charges (40 atoms, 36 k-points): 50 s on 16 vCPUs (AMD EPYC)."]}}